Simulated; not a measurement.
{"material": "amorphous Ge₁₇As₈Se₄₅Te₃₀", "family": "infrared chalcogenide glasses", "design": {"base": "Se", "second": "Ge", "second_percent": 17, "third": "As", "third_percent": 8, "fourth": "Te", "fourth_percent": 30}, "nominal_atomic_percent": {"As": 8.0, "Ge": 17.0, "Se": 45.0, "Te": 30.0}, "method": "One cell of this glass, which learned potentials quenched from the melt and DFT then relaxed. One cell's values scatter about the glass's. The melts were cooled under a load, which was chosen to bring six trial glasses near their measured densities. So fast a quench leaves more disorder than a real glass has, and the composition may really crystallise or unmix. VASP then calculated the cells in r²SCAN+rVV10 at one k-point, without spin. A cell counts as relaxed if no force is over 0.15 eV/Å. A learned potential proposes how the ions follow a strain or a field, and directions in which it slides are pinned. That can leave one cell's modulus a fifth too high. The moduli are Voigt's averages, an upper bound. Neighbours are counted within 0.4 Å of the sum of their covalent radii but not across four-membered rings, and their means are over the atoms. The mean bond length averages each kind of bond's median. The formation energy is from the elements' crystals and molecules, whose runs had their own cutoff and k-meshes, with no correction. The electrons' responses are plain r²SCAN's. The spectrum is of independent electrons on a finer mesh, with the empty bands raised by HSE06's shift. Tauc's line is fitted where α is 100,000 to 400,000 per cm. The index is at 1550 nm, from that spectrum alone. The index leaves out the defects' absorption, below the Tauc gap or under 0.25 eV in r²SCAN. A nearly gapless cell's index can be a fifth from the others'.", "check_against_measurements": {"summary": "Against measurements on chalcogenide films and glasses, this method's mean error, and its root-mean-square error in a change, were: density 3% low and 4% (32 cases, and 1 with no value); Young's modulus 14% low and 20% (32 cases); index 7% high and 11% (18 cases); dielectric constant κ 4% high and 24% (8 cases, and 2 with no value); Tauc gap 22% low and 29% (27 cases). Over amorphous materials of all sorts, they were 1% high and 2% for 50 bond lengths, and 1% high and 13% for 53 coordination numbers. Between like materials the Tauc gap did no better than predicting no change. There were too few cases to judge dielectric constant κ. No formation energy or thermal conductivity was compared.", "properties": {"density": {"bar": "met", "least_change_taken_as_resolved": "10%"}, "Young's modulus": {"bar": "missed, with an error in a change of 20%, against a bar of 13% and 44% for predicting no change", "least_change_taken_as_resolved": "22%"}, "refractive index": {"bar": "missed, with an error in a change of 11%, against a bar of 3.5% and 22% for predicting no change", "least_change_taken_as_resolved": "13%"}, "mean bond length": {"bar": "missed, with an error in a change of 2.7% among films, against a bar of 2% and 22% for predicting no change", "least_change_taken_as_resolved": "4%"}, "mean coordination number": {"bar": "missed, with an error in a change of 13% (15% among films), against a bar of 10% and 69% for predicting no change", "least_change_taken_as_resolved": "17%"}}, "failed": {"Tauc gap, between like materials": "an error in a change of 29%, against a bar of 9% and 24% for predicting no change"}}, "atoms_in_the_cell": {"As": 8, "Ge": 17, "Se": 45, "Te": 30}, "density_g_per_cm3": 4.672, "youngs_modulus_gpa": 14.05, "mean_coordination": 2.46, "mean_bond_length_angstrom": 2.497, "formation_energy_ev_per_atom": -0.069, "static_dielectric_constant": 12.339, "refractive_index": 2.935, "tauc_gap_ev": 1.22, "bulk_modulus_gpa": 11.284, "shear_modulus_gpa": 5.436, "electronic_dielectric_constant": 8.24, "hse06_gap_between_levels_at_gamma_ev": 1.416, "failures": [], "structure_from_the_learned_potential": {"cubic_cell_side_angstrom": 14.798, "positions_angstrom": {"As": [[8.712, 6.697, 14.055], [12.593, 3.751, 10.335], [1.398, 9.4, 4.646], [0.811, 1.833, 7.398], [0.456, 4.793, 2.893], [10.758, 8.555, 11.643], [1.981, 12.317, 14.747], [11.254, 5.095, 11.928]], "Ge": [[6.573, 10.15, 5.088], [4.758, 12.73, 11.387], [14.609, 8.464, 11.65], [10.478, 1.345, 4.308], [3.655, 2.887, 1.78], [2.788, 0.992, 10.516], [5.005, 8.055, 7.23], [3.109, 9.82, 12.464], [7.096, 1.888, 3.094], [9.251, 14.349, 1.439], [12.679, 0.074, 1.711], [6.256, 5.873, 8.937], [13.351, 7.132, 5.402], [10.082, 8.748, 4.931], [5.539, 3.162, 10.877], [9.461, 7.357, 2.278], [4.544, 0.599, 13.685]], "Se": [[8.675, 10.185, 6.208], [9.052, 8.969, 13.333], [9.141, 3.089, 3.398], [7.201, 0.61, 1.071], [3.199, 3.328, 10.388], [13.312, 7.005, 3.068], [14.643, 0.346, 0.408], [14.569, 5.124, 10.158], [3.887, 0.614, 1.182], [14.003, 10.737, 11.585], [10.891, 0.882, 0.394], [5.509, 11.554, 6.78], [5.522, 13.248, 13.574], [12.45, 12.569, 2.292], [0.775, 7.611, 6.127], [7.009, 8.068, 8.558], [10.66, 6.158, 0.642], [6.928, 11.064, 2.954], [9.505, 14.043, 3.829], [10.384, 9.502, 2.723], [9.041, 12.191, 0.502], [2.137, 9.914, 14.648], [12.768, 1.488, 3.633], [0.737, 0.473, 9.467], [2.154, 7.962, 11.401], [6.075, 5.427, 11.252], [7.36, 7.301, 1.191], [3.187, 4.231, 14.665], [4.641, 14.466, 9.735], [2.364, 0.677, 12.811], [1.681, 2.64, 3.066], [10.595, 1.614, 6.699], [9.335, 6.541, 4.519], [13.589, 7.821, 13.696], [11.967, 8.789, 6.392], [4.114, 5.966, 7.835], [6.183, 2.186, 12.962], [5.523, 8.051, 4.914], [10.159, 10.243, 10.023], [0.168, 4.125, 5.257], [5.476, 9.489, 12.602], [2.545, 11.871, 11.417], [5.631, 3.751, 2.837], [0.448, 0.233, 5.656], [12.892, 4.919, 6.101]], "Te": [[14.481, 9.368, 2.596], [6.293, 10.813, 10.586], [11.568, 11.949, 14.728], [2.526, 6.412, 3.421], [13.704, 7.419, 9.447], [8.736, 13.994, 11.83], [3.595, 11.954, 3.393], [8.03, 4.311, 7.884], [3.426, 2.282, 7.24], [11.257, 12.343, 6.889], [4.905, 10.248, 1.546], [9.617, 3.178, 12.58], [10.85, 12.217, 11.542], [9.516, 14.297, 7.646], [14.546, 10.837, 8.793], [0.309, 5.852, 14.328], [3.674, 6.546, 0.892], [9.821, 6.558, 10.199], [14.451, 13.016, 13.675], [3.884, 0.755, 4.959], [10.074, 1.262, 10.569], [1.01, 12.226, 2.441], [13.292, 3.779, 14.424], [3.509, 10.166, 7.602], [13.806, 2.307, 12.167], [2.128, 13.127, 6.086], [6.575, 0.246, 5.088], [13.273, 13.234, 8.582], [14.735, 11.318, 5.851], [6.671, 2.085, 8.72]]}}, "structure_relaxed_by_dft": {"cubic_cell_side_angstrom": 14.851, "positions_angstrom": {"As": [[8.678, 6.789, 14.024], [12.562, 3.717, 10.446], [1.396, 9.46, 4.552], [0.797, 1.797, 7.581], [0.447, 4.796, 2.969], [10.815, 8.664, 11.734], [2.058, 12.296, 14.649], [11.261, 5.056, 12.1]], "Ge": [[6.537, 10.232, 5.092], [4.823, 12.807, 11.511], [14.691, 8.41, 11.537], [10.529, 1.275, 4.253], [3.712, 2.92, 1.846], [2.826, 0.969, 10.624], [5.088, 8.147, 7.343], [3.114, 9.796, 12.403], [7.144, 1.814, 3.114], [9.276, 14.311, 1.415], [12.684, 14.851, 1.655], [6.338, 5.962, 9.072], [13.353, 7.226, 5.403], [10.046, 8.807, 4.923], [5.506, 3.239, 11.019], [9.451, 7.48, 2.215], [4.556, 0.63, 13.803]], "Se": [[8.651, 10.255, 6.213], [9.023, 9.061, 13.342], [9.211, 2.999, 3.278], [7.181, 0.46, 1.131], [3.142, 3.33, 10.661], [13.331, 7.043, 3.07], [14.617, 0.286, 0.285], [14.571, 5.038, 10.308], [3.893, 0.639, 1.245], [14.155, 10.69, 11.429], [10.887, 0.814, 0.347], [5.502, 11.662, 6.79], [5.605, 13.353, 13.682], [12.489, 12.572, 2.267], [0.693, 7.816, 6.162], [7.101, 8.16, 8.678], [10.635, 6.263, 0.573], [6.941, 11.089, 2.932], [9.551, 14.014, 3.816], [10.418, 9.593, 2.733], [9.078, 12.161, 0.454], [2.118, 9.88, 14.588], [12.814, 1.436, 3.568], [0.819, 0.33, 9.544], [2.192, 7.961, 11.25], [6.013, 5.513, 11.38], [7.352, 7.453, 1.101], [3.203, 4.273, 14.808], [4.746, 14.575, 9.879], [2.379, 0.528, 12.904], [1.776, 2.693, 3.198], [10.704, 1.615, 6.627], [9.267, 6.621, 4.433], [13.695, 7.739, 13.591], [11.909, 8.83, 6.408], [4.239, 6.016, 7.901], [6.181, 2.247, 13.092], [5.528, 8.113, 5.004], [10.302, 10.321, 10.054], [0.179, 4.185, 5.335], [5.479, 9.467, 12.576], [2.593, 11.942, 11.488], [5.707, 3.704, 2.921], [0.507, 0.271, 5.741], [12.938, 5.0, 6.122]], "Te": [[14.544, 9.368, 2.519], [6.364, 10.91, 10.685], [11.629, 11.941, 14.722], [2.509, 6.454, 3.484], [13.79, 7.293, 9.367], [8.822, 14.023, 11.793], [3.632, 12.041, 3.327], [8.161, 4.388, 8.125], [3.404, 2.377, 7.451], [11.2, 12.368, 7.058], [4.938, 10.275, 1.539], [9.53, 3.184, 12.666], [10.998, 12.275, 11.603], [9.555, 14.43, 7.678], [14.609, 10.783, 8.644], [0.346, 5.822, 14.374], [3.655, 6.603, 0.964], [9.891, 6.598, 10.37], [14.514, 12.981, 13.666], [3.946, 0.852, 5.15], [9.916, 1.363, 10.529], [1.065, 12.228, 2.285], [13.361, 3.766, 14.459], [3.582, 10.24, 7.706], [13.786, 2.218, 12.224], [2.207, 13.228, 5.982], [6.628, 0.215, 5.154], [13.346, 13.202, 8.623], [14.81, 11.444, 5.702], [6.538, 2.277, 8.759]]}}, "run_times": ["melt and quench on a learned NEP in LAMMPS, and an anneal on PET-MAD-S 1.6, 6 runs (100 atoms): 1,258 to 1,373 s each on 4 vCPUs (AMD EPYC).", "r²SCAN+rVV10 relaxation in VASP, 6 runs (100 atoms): 435 to 1,335 s each on 16 vCPUs (AMD EPYC).", "r²SCAN response to a field in VASP, 4 runs (100 atoms): 1,829 to 3,331 s each on 16 vCPUs (AMD EPYC, Intel Xeon).", "r²SCAN+rVV10 force constants in VASP, 4 runs (100 atoms): 662 to 3,562 s each on 16 vCPUs (AMD EPYC, Intel Xeon).", "r²SCAN+rVV10 elastic constants in VASP, 6 runs (100 atoms): 1,247 to 1,731 s each on 16 vCPUs (AMD EPYC).", "HSE06 levels in VASP, 4 runs (100 atoms): 233 to 570 s each on 16 vCPUs (AMD EPYC).", "r²SCAN optical spectrum in VASP, 4 runs (100 atoms): 514 to 1,939 s each on 16 vCPUs (AMD EPYC, Intel Xeon)."]}